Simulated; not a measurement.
{"formula": "Sr6Pt2N", "space_group": "P2_1/c", "property": "electric field gradients and quadrupole couplings", "method": {"name": "r²SCAN", "program": "dft", "known_error": "In our tests on 74 crystals, 83 quadrupole couplings of various elements lay typically 10% from the measured ones, and within 25% four times in five, though small ones can be far off."}, "notes": ["The gradients are for atoms at rest. Vzz is the tensor's principal value of largest size. A coupling is the size of eQVzz/h, for the isotope's tabulated quadrupole moment Q (Stone, IAEA, INDC(NDS)-0833, 2021). A site's number counts its element's sites in the structure's order.", "Spin–orbit coupling is left out, which can move the gradients at and beside Pt. In our tests it moved some heavy elements' by next to nothing, and Bi's in Bi₂Se₃ by over half."], "caution": "Some of these results are doubtful; see the notes after them.", "structure": {"cell": {"a": 7.063, "b": 8.006, "c": 12.184, "beta": 124.74}, "sites": [["Sr", "4e", 0.1144, 0.0398, 0.2388], ["Sr", "4e", 0.2111, 0.7046, 0.0609], ["Sr", "4e", 0.3654, 0.1532, 0.0619], ["Pt", "4e", 0.2883, 0.1089, 0.7499], ["N", "2a", 0, 0, 0]], "relaxed_in": "r²SCAN", "starting_structure": "a calculated one from the Alexandria database"}, "values": {"sites": {"Sr1": {"Vzz_1e21_V_per_m2": -7.28, "asymmetry": 0.88, "isotope": "87Sr", "quadrupole_coupling_size_MHz": 53.7, "highest_NQR_line_MHz": 8.36}, "Sr2": {"Vzz_1e21_V_per_m2": -8.94, "asymmetry": 0.69, "isotope": "87Sr", "quadrupole_coupling_size_MHz": 65.9, "highest_NQR_line_MHz": 10.5}, "Sr3": {"Vzz_1e21_V_per_m2": -8.06, "asymmetry": 0.34, "isotope": "87Sr", "quadrupole_coupling_size_MHz": 59.4, "highest_NQR_line_MHz": 9.81}, "Pt": {"Vzz_1e21_V_per_m2": null}, "N": {"Vzz_1e21_V_per_m2": 1.22, "asymmetry": 0.33, "Vzz_axis": "towards a neighbouring Sr", "isotope": "14N", "quadrupole_coupling_size_MHz": 0.604, "highest_NQR_line_MHz": 0.503}}}, "ground_state": {"method": "r²SCAN", "program": "dft", "energy_above_hull_meV_per_atom": 31, "magnetic_order": "none"}, "notes_on_the_results": {"notes": ["In 10²¹ V/m², Vzz comes out as +10.5 (asymmetry 0.72) at Pt. That isn't given as a value, since it's what is left of large parts that cancel, on which our codes have disagreed.", "By Löwdin's projections, N's p orbital along the axis of Vzz holds 1.39 electrons, and the two across it 1.43 each on average. These counts move charge from anions to cations, so they compare only between sites with like neighbours, and to about 0.03 electron. In our tests an imbalance of under 0.2 electron followed the gradient poorly.", "At Sr1, Sr2 and Sr3, a coarser mesh of k-points may change the gradient by up to a quarter, or by 0.04 × 10²¹ V/m² where it is small.", "Where the asymmetry is near 1, Vzz's sign and axis say little."]}, "run_times": {"this_property": ["r²SCAN single point with electric field gradients, 2 runs (18 atoms): 17 s (144 k-points) and 36 s (336 k-points) on 16 vCPUs (AMD EPYC).", "r²SCAN single point (18 atoms, 144 k-points): 37 s on 16 vCPUs (AMD EPYC).", "Together these used 24 vCPU-minutes."]}}